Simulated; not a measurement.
{"film": "amorphous In–Ga oxide (In:Ga = 2:1)", "defect": "one N in place of an O", "series": "N atoms in place of O in amorphous In–Ga oxide (In:Ga = 2:1), from site to site", "method": "Plane-wave PAW DFT in our DFT code, at the one k-point (¼, ¼, ¼) and at the film's own fixed lattice. r²SCAN found the structures, with the middle of a smooth cutoff at 330 eV in the searches and then at 540 eV. HSE06, DD-PBE0 and HISS are single points at those structures, at 510 eV. DD-PBE0 has 1/ε∞ = 0.259 of exact exchange, by the film's calculated ε∞, and HISS is a double range-separated hybrid. An even number of electrons was relaxed without spin, and then tested for a lower magnetic state in r²SCAN, but not in the hybrids. \"HSE06, relaxed\" is no single point, but has each structure converged again in HSE06. At each charge DFT relaxed starting structures about the site. Where a first round of those gave a form of the wanted sort, with an even number of electrons, a learned potential proposed more. The lowest form of that sort was taken, which needn't be the lowest in the cell. Where hops were searched, it then settled, step by step, into any lower minimum that it reaches with its charge kept, either over less than 0.2 eV or, if that minimum is no hop away, by a way no higher than its lowest hop. The film wasn't annealed about it. At −1 it's the ion N³⁻ at the chosen O's site, or within 2.5 Å of it. At 0 that N has one hole, and at +1 it's bonded to a neighbouring O, wherever the two then lie. A lone N with two holes, or one that is bonded to several O, wasn't searched. A single hole counts as trapped if two atoms have at least 0.45 of its spin in r²SCAN, by Hirshfeld's moments. r²SCAN tends to spread a hole, and to distort the film too little about it. It may find none where a hybrid would, and the hybrids' single points may bind one too weakly. That, or a missed form, would make the correlation energy U too low. A formation energy has the Fermi level at the same method's conduction edge, counts N from ½N₂ and O from ½O₂ at rest, and has Kumagai and Oba's correction for a charge's images. A level (q/q′) is the Fermi level at which those charges' lowest forms tie. Unless they say otherwise, levels are counted from the same method's conduction edge in the perfect cell, with its atoms at rest, so a positive one is in the band. The valence edge is that cell's highest filled level, and a level under it means that the holes would rather be in the band. Two charges' forms may lie at different places, and what is calculated from both then includes the energy of that move. The edges are from a 2×2×2 mesh through Γ. Electrons that spread over more than a quarter of the atoms are the band's, and give no value. Atoms' charges and spins, lengths and harmonic wavenumbers are r²SCAN's, the last with all but the defect's own atoms held. A free energy adds the ideal gases, those atoms' modes and an O₂'s spin states, less the chosen O's three modes for each O of the film that those atoms include or replace, and no other change in the film's vibrations or edges. To see whether the glass itself had relaxed, each of r²SCAN's forms was undone and relaxed, which can miss a gain. A form one hop away wasn't, and may include one. It's the end of a hop that was recorded, and others may end lower. In, Ga and Zn count as bonded to O, F or N within 2.65, 2.35 and 2.5 Å, and to Cl within 0.35 more. Two anions are bonded within 2.1 Å, or 2.3 with Cl. A metal's count of O leaves out an added O₂. Its bond to O is broken or made if it passes that length by 0.15 Å on both sides. Coordinates are in Å from the middle of the defect's anions, or from the O that has most of a lone hole, as are a form's distances to the chosen site and to other forms. The film's change leaves out any atom that is added or taken out, with its bonds.", "film's_making": "The film is modelled by 8 cubic, periodic and stoichiometric cells of 180 atoms, with no surface and no hydrogen of their own. A learned potential cooled each from a melt, at 10 K/ps from 1,900 to 700 K, at no pressure. r²SCAN relaxed the cells to zero pressure, though a cube keeps a shear stress of about 1 GPa, and aged them: it put a vacancy (neutral, and +2) or a proton at each O, or a hydride beside each metal atom, relaxed, undid that and relaxed again, and kept any form that was over 0.04 eV lower with no O–O or metal–metal bond. A wider search can still find lower ones. A sputtered or ALD film isn't made so, and its structure may differ.", "known_errors": "At 30 sites of ten such defects in three compositions, r²SCAN's search was repeated with up to twice the starts and other random shakes. Of their 55 forms, 51 kept their energy within 0.05 eV. The other four differed by 0.3 to 0.5 eV (20 to 35% of r²SCAN's mean gap), two each way, so a search can miss a lower form. In cells four times as large, relaxed again in r²SCAN at the lower cutoff and with no new search, 55 formation energies moved by 0.13 eV, and 39 levels by 0.12 (root mean squares; both about 9% of that gap). Those of charged added O, of two holes and of two trapped electrons moved by up to 0.5. At the same structures, 16 r²SCAN levels differed in VASP by 0.04 eV, and 47 formation energies by 0.08 (root mean squares; 3 and 6% of that gap). From each method's conduction edge, 27 two-electron levels of added O, and of N, F or Cl in an O's place, lay on average 0.60 eV higher in r²SCAN than in the RPA with G₀W₀'s edge, and 0.42 higher in HSE06 (20 and 14% of G₀W₀'s gap). DD-PBE0's and HISS's differed from the RPA's by 2 and 4% of it (root mean squares).", "lab_check": "No energy or level of this defect in an amorphous film was compared with a measurement, so those and their trends with composition are unchecked. In crystals, the enthalpies of making Zn₃N₂, GaN and InN from their metals' oxides and N₂, with O₂ given off, were compared with measured ones, at 298 K and with r²SCAN's harmonic modes. HSE06's were 8% too low (0.39 eV for each N; a root mean square), which misses our bar of 0.2 eV, DD-PBE0's 8%, r²SCAN's 6% and HISS's 3%. HSE06's changes between metals were off by 22% of the measured changes, within our bar of 50%. In crystalline ZnO, the (0/−1) level's depth under the conduction edge was compared with a measured optical threshold. HSE06's was 45% too shallow (0.95 eV), which misses our bar of 0.3 eV, r²SCAN's 72%, DD-PBE0's 30% and HISS's 27%, though a threshold can overstate a level's depth. There HSE06 puts most of the neutral form's hole on N, as is observed. The level's change between oxides is unchecked. HSE06's gap of amorphous InGaZnO₄ is 21% under measured ones, and DD-PBE0's and HISS's are 8 to 9% over.", "cell": {"atoms": "In48 Ga24 O108", "side_Å": 13.2, "film's_density_g/cm³": 6.44}, "site": "cell 5, site 170 (InGa2), an O that was chosen at random, apart from its cell's others", "that_O_in_the_perfect_film": {"its_metals_(and_how_many_O_each_has)": "Ga at 1.92 Å (5 O), Ga at 1.94 Å (4 O), In at 2.06 Å (5 O)", "Bader_charge_e": -1.29, "electron's_potential_energy_over_the_mean_at_O_eV": -0.23, "atoms_within_3.5_Å_of_it_xyz": "O 0.00 0.00 0.00; Ga -1.49 -0.47 1.12; Ga -0.35 0.16 -1.90; In 1.80 -0.98 0.19; O -1.70 -2.08 0.18; O -2.79 0.54 0.19; O 1.26 -0.46 -2.63; O -0.79 1.93 -2.19; O -1.68 -0.92 -2.51; O -0.50 3.16 0.23; O 2.96 0.22 1.45; O 2.27 2.09 -1.20; O -1.82 0.67 2.70; O 1.38 -3.01 -0.37; In -2.24 2.39 -0.65; O 0.90 -0.01 3.37"}, "cell's_gap_eV": {"r²SCAN": 1.41, "DD-PBE0": 3.16, "HISS": 3.32}, "calculated_static_permittivity_in_the_correction": 14.8, "charges": [{"charge": "+1", "starting_structures": "33", "it_is": "N bonded to an O", "bonds": ["O–N at 1.527 Å"], "its_anions": [{"atom": "O", "its_metals_(and_how_many_O_each_has)": "Ga at 1.92 Å (5 O), Ga at 2.14 Å (4 O)", "Bader_charge_e": -0.88}, {"atom": "N", "its_metals_(and_how_many_O_each_has)": "Ga at 1.93 Å (4 O), Ga at 2.02 Å (3 O), In at 2.12 Å (4 O)", "Bader_charge_e": -0.92}], "from_the_chosen_site_Å": 1.33, "film's_change": {"furthest_move": "O by 0.88 Å", "move_over_0.5_Å": "2 O", "bonds_broken": "3 In–O", "bonds_made": "2 In–O and 1 Ga–O"}, "atoms_within_3.5_Å_xyz": "O -0.36 -0.67 0.00; N 0.36 0.67 0.00; Ga -0.98 0.86 1.37; Ga 0.20 1.35 -1.89; Ga -1.20 -1.36 -1.59; In 2.39 0.16 0.35; O -1.12 0.31 -2.56; O -2.26 1.68 0.30; O 2.15 -1.90 -0.44; O -1.59 -0.62 2.48; O -1.89 -2.74 -0.23; O 1.80 0.81 -2.70; Ga 1.83 -2.67 1.20; O 0.17 -2.04 -2.79", "its_own_atoms'_wavenumbers_cm⁻¹": [805, 644, 585, 444, 317, 252], "formation_energy_eV": {"r²SCAN": 3.96, "DD-PBE0": 4.39, "HISS": 4.63}, "of_which_the_images'_correction_in_r²SCAN_eV": 0.07, "to_add_for_a_free_energy_eV": {"against": "1 bar of N₂ and 0.2 bar of O₂", "100 °C": -0.06}}, {"charge": "0", "starting_structures": "7, of which 1 shared their charge with a band, or had no bond to hold it", "its_anions": [{"atom": "N", "its_metals_(and_how_many_O_each_has)": "Ga at 1.94 Å (4 O), Ga at 1.98 Å (3 O), In at 2.10 Å (4 O)", "Bader_charge_e": -1.14, "spin": 0.77}], "atoms_with_at_least_0.1_of_the_hole's_spin": [{"atom": "N", "its_metals_(and_how_many_O_each_has)": "Ga at 1.94 Å (4 O), Ga at 1.98 Å (3 O), In at 2.10 Å (4 O)", "Bader_charge_e": -1.14, "spin": 0.77, "is_the_defect's_own_atom": true}, {"atom": "O", "its_metals_(and_how_many_O_each_has)": "Ga at 1.84 Å (5 O), Ga at 1.92 Å (4 O), In at 2.21 Å (6 O)", "Bader_charge_e": -1.27, "spin": 0.1, "from_the_first_Å": 2.56, "is_the_defect's_own_atom": false}], "from_the_chosen_site_Å": 0.1, "film's_change": {"furthest_move": "In by 0.39 Å", "bonds_broken": "1 In–O", "bonds_made": "1 In–O"}, "atoms_within_3.5_Å_xyz": "N 0.00 0.00 0.00; Ga -1.51 -0.36 1.17; Ga -0.33 0.25 -1.94; In 1.85 -0.94 0.30; O -1.63 -1.96 0.13; O -2.83 0.63 0.23; O 1.25 -0.32 -2.77; O -0.80 2.02 -2.20; O -1.67 -0.82 -2.57; O -0.51 3.18 0.23; O 1.41 -2.96 -0.42; O 2.22 2.15 -1.23; In -2.26 2.45 -0.67; O -1.87 0.77 2.75; O 0.88 0.09 3.35; Ga -1.82 -2.50 -1.62", "formation_energy_eV": {"r²SCAN": 4.15, "DD-PBE0": 4.21, "HISS": 4.27}}, {"charge": "−1", "starting_structures": "25", "it_is": "a nitride ion", "its_anions": [{"atom": "N", "its_metals_(and_how_many_O_each_has)": "Ga at 1.89 Å (4 O), Ga at 1.92 Å (3 O), In at 2.04 Å (4 O)", "Bader_charge_e": -1.52}], "from_the_chosen_site_Å": 0.21, "film's_change": {"furthest_move": "O by 0.80 Å", "move_over_0.5_Å": "1 O", "bonds_broken": "1 In–O and 1 Ga–O", "bonds_made": "2 In–O"}, "atoms_within_3.5_Å_xyz": "N 0.00 0.00 0.00; Ga -1.50 -0.57 1.00; Ga -0.36 0.08 -1.88; In 1.70 -1.12 0.22; O -1.80 -2.22 0.03; O -2.91 0.44 0.16; O -0.87 1.85 -2.28; O 1.18 -0.50 -2.85; O 2.15 2.03 -1.35; O -1.73 -0.94 -2.65; O -0.71 3.24 0.08; O -1.95 0.59 2.65; In -2.35 2.25 -0.78; O 0.83 -0.02 3.28; O 1.29 -3.17 -0.53", "its_own_atoms'_wavenumbers_cm⁻¹": [694, 608, 352], "highest_filled_Kohn–Sham_level,_where_it's_over_the_valence_edge_and_lies_at_the_defect,_from_the_conduction_edge_eV": {"r²SCAN": -0.24, "DD-PBE0": -1.81, "HISS": -1.85}, "formation_energy_eV": {"r²SCAN": 4.22, "DD-PBE0": 3.68, "HISS": 3.71}, "of_which_the_images'_correction_in_r²SCAN_eV": 0.09, "to_add_for_a_free_energy_eV": {"against": "1 bar of N₂ and 0.2 bar of O₂", "100 °C": -0.06}}], "between_the_charges'_forms_in_r²SCAN_Å": {"+1 and 0": 1.3, "+1 and −1": 1.5, "0 and −1": 0.2}, "levels_from_the_conduction_edge_eV": {"(+1/−1)": {"r²SCAN": 0.13, "DD-PBE0": -0.35, "HISS": -0.46}, "(+1/0)": {"r²SCAN": 0.18, "DD-PBE0": -0.18, "HISS": -0.35}, "(0/−1)": {"r²SCAN": 0.07, "DD-PBE0": -0.53, "HISS": -0.56}}, "those_levels_over_the_valence_edge_eV": {"(+1/−1)": {"r²SCAN": 1.54, "DD-PBE0": 2.81, "HISS": 2.86}, "(+1/0)": {"r²SCAN": 1.6, "DD-PBE0": 2.99, "HISS": 2.96}, "(0/−1)": {"r²SCAN": 1.49, "DD-PBE0": 2.63, "HISS": 2.76}}, "correlation_energy_U,_the_second_electron's_level_less_the_first's_eV": {"r²SCAN": -0.11, "DD-PBE0": -0.36, "HISS": -0.2}, "stablest_of_these_charges_at_the_conduction_edge,_before_any_hop": {"r²SCAN": "+1", "DD-PBE0": "−1", "HISS": "−1"}, "those_methods_agree_on_it": false, "energy_of_filling_it_from_½N₂,_with_electrons_at_the_conduction_edge_eV": {"from charge 0 to −1": {"r²SCAN": 1.23, "DD-PBE0": 0.95, "HISS": 0.75}, "from charge +2 to −1": {"r²SCAN": 2.69, "DD-PBE0": 1.25, "HISS": 0.92}}, "notes": ["At charge 0, relaxing in HSE06 led to another structure, with a move of 0.5 Å, so that has no value.", "At charge −1, in r²SCAN, the highest filled level lies over the conduction edge or within 0.3 eV of it, so in a larger cell the band may take its electrons.", "HSE06's relaxation of the perfect film moved an atom by 0.6 Å, so its formation energies may include a change of the film's own."], "note_on_the_runs": "A run of rough relaxations has up to four, with the time of all and the steps of the longest.", "run_times": ["rough r²SCAN relaxations of a search, in our DFT code, 26 runs (180 atoms): 90 to 1,533 s each on 4 vCPUs (AMD EPYC, Intel Xeon).", "relaxations with a learned potential, and not DFT, 2 runs (180 atoms): 8 s each on one shared H100.", "r²SCAN relaxation and single point, in our DFT code, 7 runs (180 atoms): 230 to 618 s each on 8 vCPUs (AMD EPYC, Intel Xeon).", "single points in HSE06, DD-PBE0, HISS, with the search for lower states, in our DFT code, 3 runs (180 atoms): 45 to 91 s each on one H100.", "HSE06 relaxation and single point, in our DFT code, 3 runs (180 atoms): 26 to 51 s each on one H100.", "r²SCAN force constants by finite differences, in our DFT code, 3 runs (180 atoms): 195 to 383 s each on 8 vCPUs (AMD EPYC).", "the molecule N₂ in each method, with its modes, in our DFT code (2 atoms): 376 s on 8 vCPUs (Intel Xeon).", "the molecule O₂ in each method, in our DFT code (2 atoms): 82 s on one H200.", "rough r²SCAN relaxations of a search, in our DFT code (180 atoms): 73 s on 8 vCPUs (AMD EPYC).", "single points in HSE06, DD-PBE0, HISS, with the search for lower states, in our DFT code (180 atoms): 40 s on one H200.", "HSE06 relaxation and single point, in our DFT code (180 atoms): 22 s on one H200.", "single points in r²SCAN, HSE06, DD-PBE0, HISS, with the search for lower states, in our DFT code (180 atoms): 133 s on one H200.", "single points in HSE06, with the search for lower states, in our DFT code (180 atoms): 39 s on one H200."]}